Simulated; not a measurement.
{"formula": "Sm8CrTe13Cl", "space_group": "Cmc2_1", "property": "plasma frequency and Fermi velocity", "method": {"name": "r²SCAN+rVV10", "program": "Our DFT code and BoltzTraP2 26.3.1", "known_error": "In our tests on 28 metals, its plasma frequencies missed the measured ones by 13% in the median and were mostly too high, most of all in the magnets Fe and FeSn, at 1.7 and 2.6 times the measured."}, "notes": ["BoltzTraP2 interpolated the bands from 1617 irreducible k-points. The sums over the Fermi surface are at 300 K, without spin–orbit coupling. The plasma frequency is Drude's, unscreened. All electrons are taken to have one mean free path λ, which isn't calculated. Correlations that make electrons heavier are left out.", "These are the figures of the magnetic order that is given, and can change much with that order.", "The remaining notes are on the crystal's structure and ground state.", "Sm is calculated as trivalent, with its 4f electrons held in the core, so their moment and levels are left out. Its PAW file is pslibrary's, regenerated with an added f projector that was set by agreement with VASP.", "The ground state's values with spin–orbit coupling are our DFT code's without it, plus the changes that VASP finds in r²SCAN, since our DFT code can't add it with our PAW files that hold 4f electrons in the core.", "r²SCAN+rVV10 can give a metal moments that are too large, or that the real one lacks, and can choose the wrong order."], "caution": "Some of these results are doubtful; see the notes after them.", "values": {"plasma_frequency_eV": 0.42, "rms_fermi_velocity_1e5_m_per_s": 2.06, "resistivity_times_mean_free_path_1e-16_ohm_m2": 680, "lowest_plasma_frequency_eV": 0.37, "highest_plasma_frequency_eV": 0.5, "resistivity_times_mean_free_path_along_best_axis_1e-16_ohm_m2": 584, "resistivity_times_mean_free_path_along_worst_axis_1e-16_ohm_m2": 819, "spin_polarisation_of_current_percent": -12}, "structure": {"cell": {"a": 4.235, "b": 26.707, "c": 23.944}, "sites": [["Sm", "4a", 0, 0.0179, 0], ["Sm", "4a", 0, 0.0524, 0.3333], ["Sm", "4a", 0, 0.1072, 0.1617], ["Sm", "4a", 0, 0.1482, 0.4949], ["Sm", "4a", 0, 0.2746, 0.1826], ["Sm", "4a", 0, 0.3072, 0.5097], ["Sm", "4a", 0, 0.3676, 0.3426], ["Sm", "4a", 0, 0.4403, 0.1745], ["Cr", "4a", 0, 0.2913, 0.8366], ["Te", "4a", 0, 0.0626, 0.7769], ["Te", "4a", 0, 0.1306, 0.9408], ["Te", "4a", 0, 0.1441, 0.6363], ["Te", "4a", 0, 0.1732, 0.2734], ["Te", "4a", 0, 0.203, 0.7798], ["Te", "4a", 0, 0.2438, 0.4003], ["Te", "4a", 0, 0.2743, 0.0427], ["Te", "4a", 0, 0.3047, 0.6425], ["Te", "4a", 0, 0.3769, 0.8968], ["Te", "4a", 0, 0.4146, 0.5629], ["Te", "4a", 0, 0.4338, 0.037], ["Te", "4a", 0, 0.4498, 0.7359], ["Te", "4a", 0, 0.4819, 0.3989], ["Cl", "4a", 0, 0.0007, 0.6304]], "relaxed_in": "r²SCAN+rVV10", "starting_structure": "a measured one from the Crystallography Open Database"}, "ground_state": {"method": "r²SCAN+rVV10", "program": "our DFT code", "energy_above_hull_meV_per_atom": 0, "magnetic_order_without_4f_moments": "ferromagnetic", "kind_of_order_is_decided_in_this_method": false}, "notes_on_the_results": {"notes": ["The plasma frequency is 0.50 eV along a, 0.38 along b and 0.37 along c, with a root mean square of 0.42.", "The resistivity times λ is 584 × 10⁻¹⁶ Ω m² along a, 677 along b and 819 along c, with a harmonic mean of 680.", "The mean plasma frequency is 0.28 eV for the majority spin and 0.32 eV for the minority spin, which add in squares. In these sums the two spins have 0.03 and 0.02 states per eV and atom, with root-mean-square velocities of 1.69 and 2.61 × 10⁵ m/s. With one relaxation time, the current's spin polarisation is 12%, in favour of the minority spin.", "In this method it has few carriers, whose number rests on a slight overlap of the bands, so these figures are only rough.", "The remaining notes are on the crystal's structure and ground state.", "The magnetic order is undecided, since the lowest states are too close to rank with confidence.", "The ground state's bands, in r²SCAN+rVV10, touch or overlap only slightly, and that functional can close a real gap."]}, "run_times": {"this_property": ["Our DFT code, r²SCAN+rVV10 single point with band energies, 25 runs (46 atoms, 96 k-points, spin-polarised): from 5.1 min (bands at 54 k-points) to 25 min (bands at 110 k-points) on 16 vCPUs, summing to 6.2 h.", "BoltzTraP2, band interpolation and Boltzmann transport, 6 runs (46 atoms): from 2 s (16 bands, 27 irreducible k-points) to 15 s (20 bands, 1,617 irreducible k-points) on 4 vCPUs, summing to 28 s.", "Together these used 100 vCPU-hours."]}}